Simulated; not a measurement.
{"formula": "NaPO3", "space_group": "P-1", "property": "point defect", "of": {"defect": "interstitial Na"}, "method": {"name": "HSE06 supercell at one k-point, with the atoms held where r²SCAN left them after a search in PBEsol, and corrected for its size", "program": "VASP 6.6.1, with our DFT code for the band gap and the permittivities, and pydefect 0.10.1 for the correction"}, "notes": ["Charges from +1 to −1 were calculated, in a supercell of 90 atoms whose images lie 10.0 Å apart. There, at one mean-value k-point, away from Γ, VASP relaxed six defect structures with PBEsol, and then, with r²SCAN, the best at each charge that the defect held. A relaxation stops, often at its first step in the second functional, once it is predicted to gain under 4 meV more in the first or 8 meV in the second, and that gain is counted. One that runs out of steps may have up to 50 meV left. The size correction (after Kumagai and Oba) uses a static permittivity of 4.6 to 5.8 by axis.", "Only its likeliest places were calculated, so a lower one may have been missed. Only the nearest neighbours are listed, so longer bonds may be left out.", "The remaining notes are on the crystal's structure and ground state.", "The gap in r²SCAN is typically 20 to 30% too narrow, by our tests."], "caution": "Some of these results are doubtful; see the notes after them.", "structure": {"cell": {"a": 7.017, "b": 7.066, "c": 7.832, "alpha": 93.61, "beta": 103.12, "gamma": 90.01}, "sites": [["Na", "2i", 0.0551, 0.2516, 0.2799], ["Na", "2i", 0.256, 0.4769, 0.0148], ["Na", "2i", 0.4215, 0.7434, 0.7017], ["P", "2i", 0.0405, 0.7369, 0.3187], ["P", "2i", 0.2806, 0.9461, 0.1162], ["P", "2i", 0.3792, 0.2644, 0.6784], ["O", "2i", 0.0431, 0.5623, 0.2016], ["O", "2i", 0.1271, 0.7334, 0.5099], ["O", "2i", 0.132, 0.9133, 0.2424], ["O", "2i", 0.1772, 0.1839, 0.7105], ["O", "2i", 0.2424, 0.8062, 0.962], ["O", "2i", 0.2755, 0.1541, 0.0956], ["O", "2i", 0.3658, 0.2694, 0.4873], ["O", "2i", 0.4415, 0.4381, 0.7968], ["O", "2i", 0.4893, 0.9124, 0.247]], "relaxed_in": "r²SCAN", "starting_structure": "a calculated one from the Materials Project"}, "values": {"host_band_gap_eV": 7.2, "stable_charges": [1, 0], "further_charges_may_be_stable": true, "transition_levels": [{"charges": "+1/0", "above_valence_band_eV": 6.54, "below_conduction_band_eV": 0.66}]}, "ground_state": {"method": "r²SCAN", "program": "our DFT code", "energy_above_hull_meV_per_atom": 0, "magnetic_order": "none"}, "notes_on_the_results": {"notes": ["VASP then ran HSE06 on two of the defect's structures and on the perfect cell, with the atoms held. Those are the states that were stable in r²SCAN or might become so, and the hybrid hasn't tested any other charge. The valence-band top is the perfect cell's highest level, moved by r²SCAN's step from its k-point to the true top, and the gap of 7.2 eV is HSE06's by our DFT code.", "As the Fermi level rises through the gap, the defect's charge goes from +1 to 0. (+1/0) lies 6.54 eV above the valence-band top and 0.66 eV below the conduction-band bottom. No negative state was found to be stable in the gap (but no starting structure put a second electron into the first one's distortion).", "Counting from the valence-band top, the study from r²SCAN's energies, in the same gap, has (+1/0) at 5.13 eV. That study's energy at a charge of 0 isn't plain r²SCAN's, whose self-interaction tends to spread a carrier. The trapped electron's energy is taken from its orbital, as calculated in the same structure without that carrier. Not all of that study's levels are settled.", "At a charge of +1, it has 6 O at 2.16 to 2.59 Å. At a charge of 0, with one unpaired electron and 81% of the atoms' spin on one P and two O, it has 5 O at 2.16 to 2.52 Å.", "With self-interaction taken out, the study in r²SCAN traps an electron 2.07 eV from the conduction-band bottom, at a charge of 0. Methods can differ by half an eV or more on such a carrier, even on one structure.", "HSE06 often makes so wide a gap too narrow, by a few tenths of an eV or, in the widest, by over 2 eV, so levels may lie further from one edge or both than is given, and one just inside the true gap may be missed."], "on_the_method": {"known_error": "This sort of defect wasn't checked systematically, but donors' levels deeper than 0.1 eV were 0.3 eV from measured ones on average, and anion vacancies' 0.5 eV."}}, "run_times": {"this_property": ["Our DFT code, r²SCAN single point (30 atoms, 24 k-points): 26 s on 4 vCPUs (Intel Xeon Platinum 8259CL).", "Our DFT code, HSE06 single point with band energies (30 atoms, 18 k-points, bands at 1 k-point): 1.8 min on 16 vCPUs (AMD EPYC).", "Our DFT code, r²SCAN single point with band energies (30 atoms, 48 k-points, bands at 4 k-points): 10 s on 16 vCPUs (AMD EPYC).", "Our DFT code, r²SCAN DFPT Γ-point phonons, permittivity and Born charges with their ground state (30 atoms, 24 k-points, further k-points of its own for the field's response): 53 s on 16 vCPUs (AMD EPYC).", "pydefect, finite-size charge corrections, 12 runs: 2 to 3 s each on 4 vCPUs (AMD EPYC), summing to 35 s.", "Its runs, timed or not, include those on the perfect crystal, and the semilocal search for the defect's structures."]}}